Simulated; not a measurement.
{"material": "amorphous SiO₂/largely crystalline HfO₂ with an oxide layer of 75% Al and 25% Ho", "family": "dipole layers between amorphous silica and largely crystalline hafnia", "design": {"dopant": "Al", "codopant": "Ho", "share": 25}, "added_cations_1e14_per_cm2": {"Al": 5.44, "Ho": 1.81}, "method": "Learned potentials made this structure. NEP89 quenched the two films, and PET-MAD relaxed them, and then, with every mass set to 25 u, melted the middle of the stack at 5000 K, held it at 3200 K for 4.5 ps, cooled it to 1400 K in 9 ps and then to 100 K, and relaxed it. r²SCAN in our DFT code at 500 eV (PAW, Γ point, dipole correction) then relaxed it for up to 12 steps, towards 0.12 eV/Å. Atoms tagged 0 stayed where the potentials put them, and those tagged 2 moved as one body. The undoped stacks' and crystalline oxides' values were calculated beforehand in our DFT code, with the same PAW files. A threshold shift is the vacuum step of a blank, which is the same stack with a layer of HfO₂, less this stack's. The learned potential is poor for open 4f shells, so it melted Y in place of Ho, and only the DFT relaxation tells the two apart. There Ho is trivalent, with its 4f electrons held in the core, so their levels are left out of the gap.", "check_against_measurements": "This method missed its check: for six elements, differences between mean shifts were 0.32 V off, where 0.25 was allowed and predicting no change gives 0.44. That supports a large change's direction, and not its size. The other quantities are unchecked. Measured with Al alone, in other stacks: +40 mV for each 10¹⁴/cm² (Suarez-Segovia et al., IEEE Electron Device Letters), and +0.12 V for 0.56 nm of its oxide (Zheng et al., IEEE Transactions on Electron Devices, 2022). No measured shift was compared for Ho.", "limits": "There is no silicon channel, gate metal or fixed charge, and the layer was put at the interface by hand. The potentials have no explicit long-range electrostatics. PET-MAD's energies favour large dipoles more than r²SCAN's do, so it probably exaggerates differences between layers. The slab's free faces can set its gap. The melt's height is fixed by an assumed volume for each oxide, which the added thickness mostly repeats.", "note": "This is one small glass. Its step scatters from glass to glass by 0.6 to 1.2 V, depending on the layer, so only the mean of many is a prediction. A state's shares are as our DFT code divides it among the atoms, and another division would give other shares.", "caution": "Some of these results are doubtful; see the notes after them.", "zero_of_the_shifts": "The blank only adds HfO₂ to HfO₂, which should shift nothing, yet its vacuum step lies 0.26 ± 0.05 V from that of the stack with no layer, for an unknown cause. So the zero of these shifts is unsure by about that much, and those from the blank were mostly more negative than the measured ones.", "threshold_shift_of_all_cells_V": {"mean": 0.084, "standard_error": 0.072, "cells": 127, "mean_from_the_stack_with_no_layer": 0.348}, "r2SCAN": {"vacuum_step_hafnia_less_silica_eV": -1.719, "slab_gap_eV": 3.757, "highest_filled_state_shares": {"O": 0.94, "Si": 0.0, "Hf": 0.05, "Al": 0.0, "Ho": 0.01}, "lowest_empty_state_shares": {"O": 0.41, "Si": 0.0, "Hf": 0.59, "Al": 0.0, "Ho": 0.0}, "threshold_shift_V": -0.106, "largest_force_left_eV_per_angstrom": 0.111, "dopants": {"Al": {"effective_coordination_number": 4.38, "oxygen_bond_angstrom": 1.806, "share_of_its_oxygens_on_Si": 0.36, "share_of_its_oxygens_on_Hf": 0.64}, "Ho": {"effective_coordination_number": 5.01, "oxygen_bond_angstrom": 2.242, "share_of_its_oxygens_on_Si": 0.27, "share_of_its_oxygens_on_Hf": 0.64}}, "Si_O_Si_bridges": 42, "oxygens_on_one_Si": 12, "O_O_bonds": 0}, "structure_from_the_learned_potentials": {"cell_angstrom": [10.5, 10.5, 29.0], "elements": "O Si O O O O O O Si Si O O O Si O O O Si O O Si O O O Si Si O Si Si Si Si O O O O O O Si Si O Si O Si O O O O O Si Si O O O Si O O O Si O O Si O Si O O Si Si O O O O O Hf O O O Hf O O O O O O O O O Hf O Hf O O O O O O O Hf O O O O O Hf O Hf O O O Hf O Hf Hf Hf O O O Hf O Hf Hf O O O Hf Hf O Hf O Hf O O Hf O O O Hf O Hf Hf Hf O Hf O O O Al Al O O O O O Ho O Ho O O Al O Al Al Al O O", "tags": "11000011000111110101000110110001100010001001010111000100100101010110100021211122221122221212212211122111121222221212111121122122212211111212211111111111111111111111", "positions_angstrom": [[1.169, 6.208, 10.669], [0.745, 1.202, 9.521], [7.84, 9.416, 5.935], [8.157, 5.403, 7.724], [1.144, 0.239, 6.181], [3.814, 4.537, 5.922], [7.255, 9.08, 10.605], [6.655, 0.968, 10.017], [5.002, 1.686, 6.457], [2.759, 5.348, 6.884], [5.724, 2.92, 5.711], [4.717, 9.712, 10.41], [5.357, 2.167, 13.867], [4.325, 9.503, 11.976], [9.49, 7.454, 17.603], [9.671, 6.427, 12.262], [7.448, 3.324, 9.232], [1.871, 5.34, 11.834], [1.737, 1.59, 8.303], [10.272, 0.186, 15.481], [8.158, 5.497, 6.096], [0.932, 2.723, 5.983], [3.029, 6.828, 6.303], [9.297, 5.292, 9.944], [10.069, 6.551, 10.681], [9.995, 9.21, 8.987], [9.907, 8.125, 10.247], [0.184, 2.821, 11.864], [6.322, 9.556, 6.501], [4.019, 7.942, 6.919], [8.679, 4.283, 8.774], [5.254, 5.628, 10.288], [1.144, 1.798, 12.788], [1.177, 5.092, 6.783], [6.14, 9.698, 8.118], [0.122, 8.522, 5.938], [9.989, 3.246, 14.761], [4.744, 5.787, 8.781], [5.435, 4.437, 6.165], [9.903, 0.354, 9.036], [4.741, 4.386, 11.224], [5.652, 0.36, 5.84], [0.051, 3.935, 6.561], [6.135, 4.3, 15.289], [9.838, 3.474, 7.956], [5.113, 3.042, 10.406], [8.956, 8.503, 7.974], [1.388, 0.236, 10.672], [1.644, 0.294, 12.282], [6.157, 2.349, 9.377], [4.578, 7.365, 8.355], [5.369, 8.294, 6.087], [9.338, 4.465, 5.607], [9.002, 7.001, 13.591], [8.583, 6.984, 5.696], [2.973, 9.179, 6.828], [0.429, 2.598, 10.286], [1.333, 9.26, 6.785], [5.412, 1.902, 8.002], [3.13, 4.496, 11.303], [9.041, 8.372, 6.352], [5.694, 9.831, 12.865], [1.845, 1.586, 6.684], [8.058, 0.044, 13.302], [5.596, 4.886, 7.728], [5.034, 3.729, 14.133], [6.2, 9.93, 9.733], [3.397, 1.702, 6.274], [0.671, 9.891, 13.186], [3.217, 5.222, 8.467], [0.969, 8.95, 8.342], [6.674, 5.241, 5.467], [6.416, 7.719, 23.107], [7.837, 1.926, 15.088], [10.372, 5.98, 23.48], [0.787, 5.153, 18.91], [6.362, 0.64, 14.405], [9.111, 2.824, 19.799], [2.314, 9.477, 23.527], [5.119, 9.468, 23.477], [2.632, 4.221, 21.703], [10.413, 4.232, 21.517], [1.53, 2.282, 19.878], [6.52, 2.986, 19.26], [2.315, 5.971, 23.521], [7.888, 0.722, 21.716], [6.414, 0.72, 23.103], [7.56, 9.473, 23.533], [0.304, 3.059, 18.622], [10.419, 0.724, 21.52], [5.607, 10.383, 16.039], [10.364, 2.484, 23.471], [2.638, 0.722, 21.712], [8.811, 4.044, 17.346], [5.169, 7.714, 21.518], [7.891, 7.726, 21.722], [3.85, 7.901, 19.227], [3.801, 4.79, 17.631], [1.373, 3.587, 16.965], [5.162, 4.218, 21.511], [2.308, 2.476, 23.522], [5.401, 9.254, 18.977], [9.703, 9.868, 17.436], [6.851, 7.145, 16.558], [9.517, 1.294, 14.03], [10.421, 7.738, 21.527], [0.199, 1.002, 18.171], [7.885, 4.228, 21.71], [3.753, 5.971, 21.994], [7.556, 2.473, 23.522], [9.003, 5.976, 22.006], [1.165, 4.225, 23.1], [5.198, 5.94, 16.465], [5.168, 0.715, 21.516], [2.381, 8.392, 14.859], [5.118, 5.964, 23.472], [6.454, 9.097, 17.23], [10.374, 9.266, 19.415], [0.046, 7.123, 19.225], [7.95, 4.396, 19.124], [5.113, 2.472, 23.469], [7.684, 7.787, 13.198], [8.219, 9.167, 16.143], [1.17, 7.726, 23.11], [1.165, 0.725, 23.105], [2.004, 7.355, 18.472], [3.754, 9.472, 21.999], [7.56, 5.969, 23.531], [8.998, 2.477, 21.997], [4.15, 7.688, 17.212], [10.37, 9.484, 23.491], [3.749, 2.472, 21.992], [4.152, 2.355, 19.854], [6.268, 5.305, 18.377], [0.952, 8.978, 16.716], [8.272, 3.914, 15.477], [7.721, 10.33, 18.325], [6.41, 4.221, 23.099], [1.25, 0.329, 19.833], [9.007, 9.477, 22.011], [2.639, 7.724, 21.715], [4.792, 4.174, 19.338], [9.223, 2.414, 12.296], [8.938, 6.007, 19.914], [3.964, 6.004, 19.943], [8.601, 7.412, 16.07], [0.719, 9.186, 14.876], [3.535, 3.836, 14.626], [3.225, 0.097, 12.491], [3.83, 8.038, 12.32], [4.5, 6.543, 14.792], [5.368, 4.474, 12.702], [1.518, 4.345, 14.835], [9.94, 7.852, 14.641], [6.042, 0.911, 19.515], [8.604, 5.894, 14.816], [2.152, 6.066, 13.242], [2.265, 7.768, 16.601], [2.905, 9.591, 19.89], [2.036, 5.127, 17.632], [3.296, 7.31, 13.804], [7.338, 9.229, 12.331], [1.796, 6.094, 16.183], [0.765, 4.24, 12.376]]}, "structure_after_r2SCAN": {"cell_angstrom": [10.5, 10.5, 29.0], "elements": "O Si O O O O O O Si Si O O O Si O O O Si O O Si O O O Si Si O Si Si Si Si O O O O O O Si Si O Si O Si O O O O O Si Si O O O Si O O O Si O O Si O Si O O Si Si O O O O O Hf O O O Hf O O O O O O O O O Hf O Hf O O O O O O O Hf O O O O O Hf O Hf O O O Hf O Hf Hf Hf O O O Hf O Hf Hf O O O Hf Hf O Hf O Hf O O Hf O O O Hf O Hf Hf Hf O Hf O O O Al Al O O O O O Ho O Ho O O Al O Al Al Al O O", "tags": "11000011000111110101000110110001100010001001010111000100100101010110100021211122221122221212212211122111121222221212111121122122212211111212211111111111111111111111", "positions_angstrom": [[1.157, 6.171, 10.625], [0.744, 1.194, 9.509], [7.84, 9.416, 5.935], [8.157, 5.403, 7.724], [1.144, 0.239, 6.181], [3.814, 4.537, 5.922], [7.214, 9.043, 10.58], [6.671, 0.957, 10.012], [5.002, 1.686, 6.457], [2.759, 5.348, 6.884], [5.724, 2.92, 5.711], [4.688, 9.743, 10.389], [5.303, 2.088, 13.809], [4.268, 9.489, 11.94], [9.349, 7.421, 17.49], [9.675, 6.398, 12.233], [7.448, 3.324, 9.232], [1.841, 5.288, 11.787], [1.737, 1.59, 8.303], [10.184, 0.134, 15.384], [8.158, 5.497, 6.096], [0.932, 2.723, 5.983], [3.029, 6.828, 6.303], [9.28, 5.285, 9.942], [10.066, 6.541, 10.656], [9.995, 9.21, 8.987], [9.91, 8.121, 10.243], [0.136, 2.784, 11.833], [6.322, 9.556, 6.501], [4.019, 7.942, 6.919], [8.679, 4.283, 8.774], [5.236, 5.612, 10.291], [1.069, 1.747, 12.77], [1.177, 5.092, 6.783], [6.14, 9.698, 8.118], [0.122, 8.522, 5.938], [9.905, 3.224, 14.69], [4.744, 5.787, 8.781], [5.435, 4.437, 6.165], [9.903, 0.354, 9.036], [4.714, 4.352, 11.194], [5.652, 0.36, 5.84], [0.051, 3.935, 6.561], [6.054, 4.228, 15.239], [9.838, 3.474, 7.956], [5.1, 3.016, 10.382], [8.956, 8.503, 7.974], [1.391, 0.22, 10.643], [1.611, 0.257, 12.254], [6.166, 2.336, 9.372], [4.578, 7.365, 8.355], [5.369, 8.294, 6.087], [9.338, 4.465, 5.607], [8.943, 6.947, 13.531], [8.583, 6.984, 5.696], [2.973, 9.179, 6.828], [0.423, 2.586, 10.266], [1.333, 9.26, 6.785], [5.412, 1.902, 8.002], [3.101, 4.446, 11.261], [9.041, 8.372, 6.352], [5.634, 9.749, 12.851], [1.845, 1.586, 6.684], [7.997, -0.007, 13.25], [5.596, 4.886, 7.728], [4.97, 3.647, 14.08], [6.181, 9.93, 9.725], [3.397, 1.702, 6.274], [0.642, 9.81, 13.105], [3.217, 5.222, 8.467], [0.969, 8.95, 8.342], [6.674, 5.241, 5.467], [6.234, 7.644, 22.969], [7.761, 1.878, 15.044], [10.19, 5.905, 23.342], [0.632, 5.095, 18.805], [6.299, 0.572, 14.377], [8.961, 2.73, 19.684], [2.132, 9.401, 23.39], [4.937, 9.393, 23.339], [2.451, 4.146, 21.566], [10.231, 4.157, 21.379], [1.361, 2.226, 19.785], [6.366, 2.891, 19.169], [2.133, 5.895, 23.383], [7.706, 0.647, 21.578], [6.232, 0.644, 22.966], [7.378, 9.398, 23.395], [0.16, 3.006, 18.507], [10.237, 0.648, 21.382], [5.487, 10.371, 16.008], [10.182, 2.408, 23.333], [2.456, 0.646, 21.574], [8.702, 3.973, 17.281], [4.987, 7.638, 21.38], [7.709, 7.651, 21.584], [3.711, 7.826, 19.124], [3.662, 4.727, 17.508], [1.259, 3.542, 16.874], [4.98, 4.143, 21.373], [2.126, 2.4, 23.384], [5.262, 9.175, 18.886], [9.569, 9.816, 17.324], [6.721, 7.091, 16.479], [9.425, 1.27, 13.964], [10.239, 7.662, 21.39], [0.062, 0.955, 18.036], [7.703, 4.152, 21.572], [3.571, 5.895, 21.856], [7.374, 2.397, 23.384], [8.821, 5.901, 21.868], [0.983, 4.15, 22.962], [5.067, 5.876, 16.36], [4.986, 0.64, 21.378], [2.294, 8.342, 14.79], [4.936, 5.889, 23.334], [6.328, 9.041, 17.151], [10.229, 9.208, 19.3], [-0.115, 7.06, 19.112], [7.795, 4.297, 19.04], [4.932, 2.396, 23.331], [7.615, 7.706, 13.12], [8.074, 9.135, 16.015], [0.989, 7.651, 22.972], [0.983, 0.65, 22.967], [1.865, 7.251, 18.365], [3.572, 9.396, 21.861], [7.378, 5.894, 23.393], [8.816, 2.401, 21.859], [4.01, 7.609, 17.116], [10.188, 9.409, 23.353], [3.567, 2.397, 21.854], [3.987, 2.27, 19.704], [6.132, 5.205, 18.26], [0.84, 8.926, 16.639], [8.193, 3.866, 15.41], [7.582, 10.263, 18.234], [6.229, 4.145, 22.961], [1.098, 0.277, 19.699], [8.825, 9.401, 21.873], [2.457, 7.649, 21.577], [4.642, 4.089, 19.205], [9.163, 2.384, 12.228], [8.771, 5.946, 19.783], [3.804, 5.919, 19.814], [8.454, 7.374, 15.968], [0.637, 9.139, 14.799], [3.472, 3.774, 14.572], [3.195, 0.099, 12.48], [3.713, 8.032, 12.236], [4.459, 6.53, 14.674], [5.333, 4.411, 12.673], [1.45, 4.283, 14.765], [9.843, 7.823, 14.578], [5.855, 0.832, 19.395], [8.518, 5.849, 14.75], [2.112, 6.01, 13.193], [2.141, 7.706, 16.513], [2.75, 9.518, 19.756], [1.898, 5.098, 17.547], [3.222, 7.283, 13.73], [7.278, 9.173, 12.302], [1.68, 6.034, 16.072], [0.737, 4.193, 12.342]]}, "notes_on_the_results": {"known_limit": "Where our DFT code holds a lanthanide's 4f shell in the core, it uses pslibrary's PAW files with an added f projector. That projector was set by agreement with VASP, so a repeat in VASP isn't wholly independent. "}, "run_times": ["melt and quench of 2 cells with the learned potential PET-MAD, 64 runs (164 atoms): 3,241 to 6,886 s each on 4 vCPUs (AMD EPYC, Intel Xeon).", "r²SCAN relaxation in our DFT code, 128 runs (164 atoms): 120 to 968 s each on 16 vCPUs (AMD EPYC, Intel Xeon).", "HSE06 single point in our DFT code, 4 runs (164 atoms): 566 to 756 s each on 16 vCPUs (AMD EPYC, Intel Xeon)."]}